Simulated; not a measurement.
{"formula": "PbSnTe2", "space_group": "R3m", "property": "point defect", "of": {"defect": "Gd on Sn's site"}, "method": {"name": "r²SCAN+rVV10 supercell at one k-point, searched from several starting structures in PBEsol, corrected for its size, and set against HSE06's band edges, with the 4f electrons of Gd held in the core, as many as Gd³⁺ has, but put in the valence for a final correction to the energy", "program": "VASP 6.6.1, with our DFT code for the band edges and the permittivity, and pydefect 0.10.1 for the correction", "known_error": "This sort of defect wasn't checked systematically, but donors' levels deeper than 0.1 eV were 0.4 eV from measured ones on average, and anion vacancies' 0.6 eV; any level at which the 4f shell of Gd gains or loses an electron is missing, and so is any charge that needs one; formation energies were 0.5 eV off for Schottky and Frenkel pairs, nearly all in halides, and a like calculation of neutral oxygen vacancies was 0.8 eV off. The correction for Gd's 4f electrons hasn't been checked against measurement."}, "notes": ["Charges from +1 to −1 were calculated, in a supercell of 48 atoms whose images lie 12.2 Å apart. There, at one mean-value k-point, away from Γ, VASP relaxed ten defect structures with PBEsol, and then, with r²SCAN+rVV10, the best at each charge that the defect held. A relaxation stops, often at its first step in the second functional, once it is predicted to gain under 4 meV more in the first or 8 meV in the second, and that gain is counted. One that runs out of steps may have up to 50 meV left. The size correction (after Kumagai and Oba) uses a static permittivity of 37 to 45 by axis.", "Only the nearest neighbours are listed, so longer bonds may be left out.", "The remaining notes are on the crystal's structure and ground state.", "Without spin–orbit coupling, the gap in r²SCAN+rVV10 of a compound of Pb, Bi or Po can be far wider than the real one, as it is in PbTe and Bi₂Te₃.", "With spin–orbit coupling a gap in r²SCAN+rVV10 is usually too narrow, so it needn't be nearer the real one than the gap without."], "caution": "Some of these results are doubtful; see the notes after them.", "structure": {"cell": {"a": 4.42, "c": 24.235}, "sites": [["Pb", "3a", 0, 0, 0], ["Sn", "3a", 0, 0, 0.172], ["Te", "3a", 0, 0, 0.5937], ["Te", "3a", 0, 0, 0.7713]], "relaxed_in": "r²SCAN+rVV10", "starting_structure": "a calculated one from the Alexandria database"}, "values": {"host_band_gap_eV": 0.53, "stable_charges": [1, 0], "further_charges_may_be_stable": true, "transition_levels": [{"charges": "+1/0", "above_valence_band_eV": null, "below_conduction_band_eV": null}], "formation_energy_with_fermi_level_at_valence_band_top_eV": {"+1": -0.02, "0": null}, "formation_energy_with_fermi_level_in_mid_gap_eV": 0.24, "growth_for_these_energies": {"favours_the_defect": "most", "chemical_potentials_from_elements_at_0_K_eV": {"Gd": -3.27, "Sn": 0.0}, "in_equilibrium_with": ["the phases into which the crystal would decompose, in its place", "elemental Sn", "solid SnTe from the Materials Project", "solid Gd₂Te₃ from the Materials Project"]}}, "ground_state": {"method": "r²SCAN+rVV10", "program": "our DFT code", "energy_above_hull_meV_per_atom": 58, "magnetic_order": "none"}, "notes_on_the_results": {"notes": ["Aligned by the mean electrostatic potential, HSE06's valence-band top lies 0.09 eV below r²SCAN+rVV10's, and its conduction-band bottom 0.10 eV above r²SCAN+rVV10's, whose gap is 0.34 eV with the supercell's settings. Spin–orbit coupling is left out, and may narrow that gap by up to about 1 eV. Unless it is said below, a deep level stays put while those edges move, so its depth changes by that edge's shift.", "The level (+1/0) isn't settled: at a charge of 0, not every starting structure settled in the search for a distortion that traps its electron. It isn't known whether the defect can turn negative.", "At a charge of +1, it has 6 Te at 3.12 to 3.15 Å, where Sn had 6 Te at 3.03 to 3.33 Å, and lies 0.3 Å off the site.", "These energies put the crystal 58 meV per atom above its competing phases of other formulas, so it is taken as level with them, which narrows the chemical potentials' range or fixes them.", "The 4f electrons of Gd are held in the core, so any band edge, level or trapping that they would bring is left out. But the competing phases have those electrons in the valence. So VASP repeated the finished supercell that way at a charge of +1, with the atoms held and seven more unpaired electrons, and likewise the ferromagnetic metal. That moved the formation energy by +0.15 eV at +1, which the energies here include. The change at +1 is taken to hold at a charge of 0 too, where Gd's own state is much the same.", "These further numbers aren't settled. A state at a charge of −1 isn't counted, since some of the charge is in a band. If it is counted, then by r²SCAN+rVV10's own states, at +1 and −1, (+1/−1) lies 0.05 eV below the conduction-band bottom. A carrier in a wide orbital is counted from its band edge there, and moves with it from r²SCAN to HSE06. The energy of so spread an electron depends on the cell. At its one k-point, the perfect crystal's lowest empty level lies 0.02 eV above the conduction-band bottom. With a calculated band mass of 0.24 free-electron masses, a hydrogen-like model would bind the electron at a charge of 0 by under 0.01 eV.", "These numbers aren't settled, and are only for information. With the Fermi level at the valence-band top, the formation energy came out at 0.51 eV or less at a charge of 0. A bound isn't a run's energy, but that of the next charge with a weakly bound carrier added.", "With the Fermi level less than 0.02 eV above the valence-band top its energy is below zero, so it would form until it had pushed the Fermi level back. No growth is in equilibrium with so unstable a crystal. Its own atoms' chemical potentials are on average 0.06 eV higher than those that are used, and one element's may be many times that, which would shift the formation energies, but not the levels.", "The remaining notes are on the crystal's structure and ground state.", "Another structure of this formula, one from the Materials Project in space group R-3m, lies 53 meV per atom below the crystal."]}, "run_times": {"this_property": ["Our DFT code, r²SCAN single point, 2 runs (4 atoms): 5 s (75 k-points) and 8 s (338 k-points) on 4 vCPUs (AMD EPYC).", "Our DFT code, r²SCAN single point with band energies, 5 runs (4 atoms, 196 k-points): from 5 s (bands at 4 k-points) to 13 s (bands at 99 k-points) on 4 vCPUs (AMD EPYC), summing to 41 s.", "Our DFT code, HSE06 single point with band energies (4 atoms, 108 k-points, bands at 9 k-points): 86 s on 16 vCPUs (AMD EPYC).", "Our DFT code, r²SCAN DFPT Γ-point phonons, permittivity and Born charges with their ground state (4 atoms, 196 k-points, 784-point k-mesh for the density and further k-points of its own for the field's response): 44 s on 16 vCPUs (AMD EPYC).", "pydefect, finite-size charge corrections, 11 runs: 2 to 4 s each on 4 vCPUs, summing to 32 s.", "Its runs, timed or not, include those on the perfect crystal, and any on an element, but not those behind its hull of competing phases."]}}